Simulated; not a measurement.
{"formula": "MgV5O10", "space_group": "P1", "property": "relaxed structure and formation energy", "method": {"name": "r²SCAN+U (U = 1 eV on V)", "program": "dft", "known_error": "On oxides and halides with a U in our tests, it missed measured formation enthalpies by 0.03 eV per atom and volumes by 1% on average. Its competing phases and elements may have used one too. Put on one zero, their energies agreed within 0.13 meV per atom in nine of ten, but about one magnetic run in fifty ended in another state."}, "notes": ["A learned potential took the relaxation's first steps, and DFT finished it. No distortion of lower symmetry was looked for, except any that an order of spins or orbitals brings, so the crystal may be unstable against one.", "The hull is built from a list of measured and predicted phases of these elements, in the same method. Most of those were relaxed by a learned potential and then loosely by DFT, which in a few left the potential's cell as it was.", "The energies of the metals with a U, and of O₂, F₂ and Cl₂, each have a shift that is fitted to measured formation enthalpies.", "A label such as V1 counts that element's sites, in the structure's order.", "The formation energy is relative to hcp Mg, V's fitted energy and O₂'s fitted energy.", "In our tests on oxides, the gap in r²SCAN with a U missed measured ones by 0.5 eV on average, and was about as often too wide as too narrow.", "r²SCAN+U can choose the wrong magnetic order, or give one to a crystal that really has none."], "caution": "Some of these results are doubtful; see the notes after them.", "values": {"formation_energy_eV_per_atom": -2.494, "energy_above_hull_meV_per_atom": 91, "band_gap_eV": 0.27, "gap_is_direct": false, "least_direct_gap_eV": 0.55, "density_g_per_cm3": 4.14, "volume_Å3_per_atom": 11.0, "magnetic_order": "ferromagnetic", "kind_of_order_is_decided_in_this_method": true, "net_moment_μB_per_formula_unit": 7.0, "dimensions_of_bonding": 3, "is_polar": true, "nearest_neighbours_Å": {"V–O": 1.77, "Mg–O": 1.96}, "neighbours": {"Mg": "6 O (5 at 1.96 to 2.05 and 1 at 2.83 Å) and 1 V at 2.72 Å [2 more O at 3.12 to 3.15 Å]", "V1 and V4": "6 O at 1.85 to 2.11 Å [VO₆ octahedron, uneven bonds, angles 77 to 109°]", "V2, V3 and V5": "6 O at 1.77 to 2.13 Å [VO₆ octahedron, uneven bonds, angles 74 to 109°]", "O1": "3 V (1 at 1.77, 1 at 2.01 and 1 at 2.11 Å)", "O2": "3 V (1 at 1.81, 1 at 1.85 and 1 at 2.07 Å, the nearest two 156° apart)", "O3 and O5": "3 V at 1.92 to 2.13 Å and 1 Mg at 2.05 Å", "O4": "3 V (1 at 1.77, 1 at 2.08 and 1 at 2.11 Å) and 1 Mg at 2.83 Å", "O6 and O7": "3 V at 1.86 to 1.99 Å", "O8, O9 and O10": "1 Mg at 1.96 to 2.00 Å and 3 V at 1.90 to 2.11 Å"}, "shortest_distances_of_other_pairs_Å": {"V–V": 2.85}, "lowest_mixture_of_other_formulas": [{"formula": "V3O5", "space_group": "P-1", "share_of_atoms": 0.583, "formation_energy_eV_per_atom": -2.519, "structure_is_from": "the Materials Project"}, {"formula": "Mg3V2O8", "space_group": "Cmce", "share_of_atoms": 0.271, "formation_energy_eV_per_atom": -2.774, "structure_is_from": "the Materials Project"}, {"formula": "V5O9", "space_group": "P-1", "share_of_atoms": 0.146, "formation_energy_eV_per_atom": -2.498}], "energy_above_that_mixture_meV_per_atom": 91}, "structure": {"cell": {"a": 5.316, "b": 5.504, "c": 7.335, "alpha": 78.3, "beta": 69.64, "gamma": 61.1}, "sites": [["Mg", "1a", 0, 0, 0], ["V", "1a", 0.0191, 0.5008, 0.2272], ["V", "1a", 0.2386, 0.4867, 0.7953], ["V", "1a", 0.3322, 0.0236, 0.5904], ["V", "1a", 0.6086, 0.5489, 0.0036], ["V", "1a", 0.9193, -0.0117, 0.4194], ["O", "1a", 0.1071, 0.7933, 0.597], ["O", "1a", 0.1398, 0.2174, 0.4094], ["O", "1a", 0.2136, 0.738, 0.1987], ["O", "1a", 0.4001, 0.3196, 0.9875], ["O", "1a", 0.4027, 0.7655, 0.8078], ["O", "1a", 0.5335, 0.2205, 0.5964], ["O", "1a", 0.7129, 0.7998, 0.4122], ["O", "1a", 0.8109, 0.284, 0.2011], ["O", "1a", 0.8707, 0.7199, 0.0015], ["O", "1a", 1.002, 0.3113, 0.8047]], "relaxed_in": "r²SCAN+U (U = 1 eV on V)", "before_relaxation": {"source": "a calculated one from the Materials Project", "space_group": "P1", "cell": {"a": 5.439, "b": 5.548, "c": 7.453, "alpha": 78.9, "beta": 69.66, "gamma": 61.63}, "sites": [["Mg", "1a", 0, 0, 0], ["V", "1a", 0.01, 0.505, 0.2266], ["V", "1a", 0.219, 0.4959, 0.7931], ["V", "1a", 0.3175, 0.0211, 0.5923], ["V", "1a", 0.5945, 0.5493, 0.0033], ["V", "1a", 0.8979, 0.002, 0.4183], ["O", "1a", 0.0894, 0.7998, 0.5959], ["O", "1a", 0.113, 0.2376, 0.4032], ["O", "1a", 0.2018, 0.7427, 0.1993], ["O", "1a", 0.3692, 0.3255, 0.9938], ["O", "1a", 0.3912, 0.7587, 0.8091], ["O", "1a", 0.5199, 0.2274, 0.5984], ["O", "1a", 0.7036, 0.806, 0.4009], ["O", "1a", 0.7982, 0.2881, 0.2007], ["O", "1a", 0.8588, 0.724, 0.0047], ["O", "1a", 0.986, 0.3123, 0.8073]]}}, "notes_on_the_results": {"notes": ["Through its 6 O, Mg shares a face with 1 V, edges with 5 V, and corners with 5 V. Through their 6 O, V1 and V2 each share edges with 1 Mg and 5 V, and corners with 2 Mg and 2 V (V–O–V 156 to 160°). Through their 6 O, V3 and V5 each share edges with 1 Mg and 4 V, and corners with 4 V (V–O–V 156 to 164°). Through its 6 O, V4 shares a face with 1 Mg, edges with 1 Mg and 4 V, and corners with 1 Mg and 4 V (V–O–V 156 to 164°).", "Another structure of this formula, one from the Materials Project in space group P1 too but with its atoms arranged differently, lies 14 meV per atom below the crystal. That structure has a formation energy of −2.508 eV per atom and 11.0 Å³ per atom, and is listed with 16 atoms in its primitive cell. On its own mesh of k-points, that structure's gap is 0.2 eV in r²SCAN+U (a full calculation may find another magnetic order, and a gap that differs by about 1 eV).", "Occupations of the d shells' natural orbitals, out of 1 for each spin, with U = 1 eV on V: V1, majority 0.96, 0.77, 0.32, 0.24, 0.17 and minority 0.25, 0.21, 0.13, 0.10, 0.08; V2, majority 0.97, 0.37, 0.31, 0.29, 0.23 and minority 0.30, 0.27, 0.18, 0.16, 0.10; V3, majority 0.97, 0.52, 0.34, 0.27, 0.22 and minority 0.27, 0.25, 0.16, 0.13, 0.09; V4, majority 0.97, 0.95, 0.28, 0.22, 0.17 and minority 0.22, 0.20, 0.11, 0.08, 0.07. Other sites are left out.", "The electrons with a U may settle in several states, and this is the lowest that a search found in this cell.", "The band gap is indirect, from the zone-boundary point k = (0, 0.5, 0) to the zone-boundary point k = (0.5, 0.5, 0). Both edges of the gap belong to the majority spin. The least direct gap within one spin lies at a point near k = (−0.31, 0.34, 0.02). Here k is in the reciprocal axes of the conventional cell."]}, "run_times": {"relaxation_and_ground_state": ["The learned potential PET-OMat, first guess at the structure, which DFT may not use (16 atoms): 10 s on 4 vCPUs (AMD EPYC).", "r²SCAN+U single point, 48 runs: from 11 s (16 atoms, 120 k-points, light settings) to 69 s (16 atoms, 245 k-points, spin-polarised) on 16 vCPUs (AMD EPYC), summing to 26 min.", "r²SCAN+U single point, 2 runs (16 atoms, 32 k-points, spin-polarised, light settings): 18 to 23 s each on 4 vCPUs (AMD EPYC).", "r²SCAN+U search for the lowest filling of the orbitals, 2 runs (16 atoms, 18 k-points, spin-polarised, light settings): 33 to 84 s each on 4 vCPUs (AMD EPYC).", "r²SCAN+U relaxation, 6 runs (16 atoms, spin-polarised): from 2.1 min (245 k-points, 11 steps) to 10 min (245 k-points, 29 steps) on 16 vCPUs (AMD EPYC), summing to 24 min.", "r²SCAN+U single point, 5 runs (16 atoms, 120 k-points, spin-polarised, light settings): 45 to 68 s each on 16 vCPUs (AMD EPYC), summing to 4.6 min.", "r²SCAN+U single point with band energies, 3 runs (16 atoms, 245 k-points, spin-polarised): from 30 s (bands at 45 k-points) to 71 s (bands at 388 k-points) on 16 vCPUs (AMD EPYC), summing to 2.3 min.", "Together these used 15 vCPU-hours."]}}